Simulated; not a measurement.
{"formula": "Mn3Ni4Zn", "space_group": "R-3m", "property": "magnetocrystalline anisotropy and orbital moments", "method": {"name": "r²SCAN with spin–orbit coupling, in the projected form, by second variation, summed by tetrahedra", "program": "dft", "known_error": "On 20 ferromagnetic metals in our tests, given their measured structures and orders, it had the measured easy direction for 16 and the anisotropy constant within a factor of two for 10, but another order can reverse its sign. r²SCAN has no unique form for spins that can tilt. On 60 random magnets with small cells, in the DFT code but with smearing, older PAW data and coarser k-meshes, the spin–orbit part in its multicollinear form, which we trust less, differed from the projected form's by a median of 21%, and had the other sign for 6. In the projected form, second variation came within 10% of self-consistent runs for 56 of the 58 of those that had both."}, "notes": ["These values belong to the calculated collinear order, which may well not be the real one, and another order would have others.", "The anisotropy is for 0 K, and includes the dipolar energy. We haven't tested the orbital moments against measurements.", "An element's sites are numbered as they come in the structure.", "The remaining notes are on the crystal's structure and ground state.", "r²SCAN can give a metal moments that are too large, or that the real one lacks, and can choose the wrong order.", "r²SCAN's large moments on Mn made several metals' volumes over 5% too large in our tests."], "structure": {"cell": {"a": 4.097, "c": 20.12}, "sites": [["Mn", "3a", 0, 0, 0], ["Mn", "6c", 0, 0, 0.2485], ["Ni", "6c", 0, 0, 0.124], ["Ni", "6c", 0, 0, 0.3742], ["Zn", "3b", 0, 0, 0.5]], "relaxed_in": "r²SCAN", "starting_structure": "a calculated one from the Alexandria database"}, "values": {"anisotropy_constant_MJ_per_m3": -0.12, "anisotropy_energy_meV_per_magnetic_atom": -0.01, "easy_plane_at_right_angles_to": "c", "direction_is_clear_of_the_k_point_error": true, "field_that_turns_it_out_of_the_plane_T": 0.17, "spin_magnetisation_T": 1.76, "orbital_moments_μB": {"spins along c": {"Mn1": 0.012, "Mn2": 0.014, "Ni1": 0.04, "Ni2": 0.049}, "spins along a": {"Mn1": 0.013, "Mn2": 0.014, "Ni1": 0.045, "Ni2": 0.047}}}, "ground_state": {"method": "r²SCAN", "program": "dft", "energy_above_hull_meV_per_atom": 4, "magnetic_order": "ferromagnetic"}, "notes_on_the_results": {"notes": ["Spin–orbit coupling is added to the collinear state by second variation. In r²SCAN the spin moments within atomic spheres are Mn1 3.72, Mn2 3.71, Ni1 0.87, Ni2 0.98, Zn −0.05 μB. The magnetic atoms are taken to be those of Mn1, Mn2, Ni1 and Ni2.", "The spins lie in the plane at right angles to c. Along c they cost 0.0104 meV per magnetic atom more, so K = −0.119 MJ/m³, to within about 0.012 from the k-points and how they are summed.", "In meV per magnetic atom, the energy along a less that along c is made of −0.0018 from spin–orbit coupling in second variation with smearing, −0.0021 from removing the smearing and −0.0066 from the dipolar fields between the atoms (without a sample's shape). Half the change in each element's spin–orbit energy is Mn −0.0021, Ni +0.0000, Zn +0.0002. That splits what two elements cause together equally between them, and would add up to the first part if second order were exact. The shares leave out what removing the smearing adds, so they are at best a rough guide to which element causes the anisotropy.", "Orbital moments are means over a site's atoms, projected on orthogonalised (Löwdin) atomic orbitals, in second variation, and positive where parallel to the atom's spin.", "As a magnet it has no easy axis, and so no magnetic hardness.", "The dipolar part is summed over the spin density of the run without spin–orbit coupling. It leaves out each atom's field on itself, taking an atom to be all the points that lie nearest to it.", "In its projected form, r²SCAN sees the spin density only along the direction that is being tested, so a tilt of the spins away from that direction has no exchange field.", "The finest k-mesh has 4,000 points. The directions' energies are summed on it by tetrahedra, which have no smearing but converge more slowly with the k-mesh. The density, the spin and orbital moments and the elements' shares have a Gaussian smearing of 0.1 eV. The PAW data and the cutoff, of 528 eV, are the defaults of the DFT code."]}, "run_times": {"this_property": ["r²SCAN single point (8 atoms, 500 k-points, spin-polarised): 23 s on 4 vCPUs (Intel Xeon).", "NumPy and SciPy, dipolar sum over the spin density: 4 s on 4 vCPUs (Intel Xeon).", "r²SCAN single point with force-theorem magnetic anisotropy, continued from the converged state (8 atoms, 500 k-points, 4,000-point k-mesh for the non-self-consistent bands, spin-polarised): 3.5 min on 4 vCPUs (Intel Xeon).", "Together these used 16 vCPU-minutes."]}}